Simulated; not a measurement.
{"formula": "SrAlF6", "space_group": "R-3m", "property": "Bader charges", "method": {"name": "r²SCAN, with Bader's analysis of the density", "program": "our DFT code", "known_error": "In our tests on over 100 crystals, our DFT code's and VASP's mean charges of an element differed by 0.01 e in the median, and by about 0.3 e at most, in perchlorates, where our DFT code's match a calculation with all the electrons."}, "notes": ["A Bader charge is not an oxidation state: in a salt it's usually smaller, and in an alloy it also counts how the atoms share the space.", "Our own script averages the atoms' charges, and gives any maximum of the density on a bond between two like atoms of a non-metal or metalloid to those atoms.", "Electrons between the atoms, as in an electride, count as an atom's unless the density has a maximum there.", "The remaining notes are on the crystal's structure and ground state.", "r²SCAN can give a metal moments that are too large, or that the real one lacks, and can choose the wrong order."], "caution": "The crystal's structure or ground state is in some doubt; see the notes after the results.", "structure": {"cell": {"a": 6.955, "c": 6.902}, "sites": [["Sr", "3a", 0, 0, 0], ["Al", "3b", 0, 0, 0.5], ["F", "18h", 0.1184, 0.8816, 0.6577]], "relaxed_in": "r²SCAN", "starting_structure": "a calculated one from the Alexandria database"}, "values": {"mean_charges_e": {"Sr": 1.78, "Al": 2.64, "F": -0.74}, "mean_basin_volumes_Å3": {"Sr": 16.0, "Al": 3.0, "F": 12.9}}, "ground_state": {"method": "r²SCAN", "program": "our DFT code", "energy_above_hull_meV_per_atom": 94, "magnetic_order": "ferromagnetic", "kind_of_order_is_decided_in_this_method": false}, "notes_on_the_results": {"notes": ["The remaining notes are on the crystal's structure and ground state.", "The magnetic order is undecided, since the lowest states are too close to rank with confidence.", "The crystal's carriers and moments are those of holes in its anions' p bands. A functional without exact exchange spreads such holes too far, and so can a hybrid on the same symmetric structure. A real crystal would probably trap them, on single anions or in bonds between two, and not be a magnetic metal."]}, "run_times": {"this_property": ["Our DFT code, r²SCAN single point with Bader charges (8 atoms, 1,024 k-points, spin-polarised): 17 s on 16 vCPUs (AMD EPYC)."]}}